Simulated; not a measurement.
{"formula": "Sr22Nb10O47", "space_group": "P1", "property": "electric field gradients and quadrupole couplings", "method": {"name": "r²SCAN", "program": "dft", "known_error": "In our tests on 74 crystals, 83 quadrupole couplings of various elements lay typically 10% from the measured ones, and within 25% four times in five, though small ones can be far off."}, "notes": ["The gradients are for atoms at rest. Vzz is the tensor's principal value of largest size. A coupling is the size of eQVzz/h, for the isotope's tabulated quadrupole moment Q (Stone, IAEA, INDC(NDS)-0833, 2021). A site's number counts its element's sites in the structure's order.", "The remaining notes are on the crystal's structure and ground state.", "In a wide-gap oxide of Ti, V, Nb, Ta, Mo or W, the gap in r²SCAN is typically 0 to 15% below the measured edge of absorption, by our tests."], "caution": "Some of these results are doubtful; see the notes after them.", "values": {"sites": {"Sr1": {"Vzz_1e21_V_per_m2": -8.36, "asymmetry": 0.56, "isotope": "87Sr", "quadrupole_coupling_size_MHz": 61.6, "highest_NQR_line_MHz": 10.0}, "Sr2": {"Vzz_1e21_V_per_m2": -9.62, "asymmetry": 0.68, "isotope": "87Sr", "quadrupole_coupling_size_MHz": 71.0, "highest_NQR_line_MHz": 11.4}, "Sr3": {"Vzz_1e21_V_per_m2": -8.68, "asymmetry": 0.87, "isotope": "87Sr", "quadrupole_coupling_size_MHz": 64.0, "highest_NQR_line_MHz": 9.98}, "Sr4": {"Vzz_1e21_V_per_m2": -8.07, "asymmetry": 0.75, "isotope": "87Sr", "quadrupole_coupling_size_MHz": 59.5, "highest_NQR_line_MHz": 9.45}, "Sr5": {"Vzz_1e21_V_per_m2": -8.67, "asymmetry": 0.64, "isotope": "87Sr", "quadrupole_coupling_size_MHz": 64.0, "highest_NQR_line_MHz": 10.3}, "Sr6": {"Vzz_1e21_V_per_m2": 8.83, "asymmetry": 0.88, "isotope": "87Sr", "quadrupole_coupling_size_MHz": 65.2, "highest_NQR_line_MHz": 10.2}, "Sr7": {"Vzz_1e21_V_per_m2": -4.91, "asymmetry": 0.37, "isotope": "87Sr", "quadrupole_coupling_size_MHz": 36.2, "highest_NQR_line_MHz": 5.97}, "Sr8": {"Vzz_1e21_V_per_m2": 6.71, "asymmetry": 0.52, "isotope": "87Sr", "quadrupole_coupling_size_MHz": 49.5, "highest_NQR_line_MHz": 8.06}, "Sr9": {"Vzz_1e21_V_per_m2": 7.95, "asymmetry": 0.56, "isotope": "87Sr", "quadrupole_coupling_size_MHz": 58.6, "highest_NQR_line_MHz": 9.51}, "Sr10": {"Vzz_1e21_V_per_m2": 8.2, "asymmetry": 0.24, "isotope": "87Sr", "quadrupole_coupling_size_MHz": 60.4, "highest_NQR_line_MHz": 10.0}, "Sr11": {"Vzz_1e21_V_per_m2": -5.77, "asymmetry": 0.24, "isotope": "87Sr", "quadrupole_coupling_size_MHz": 42.6, "highest_NQR_line_MHz": 7.06}, "Sr12": {"Vzz_1e21_V_per_m2": 8.08, "asymmetry": 0.62, "isotope": "87Sr", "quadrupole_coupling_size_MHz": 59.6, "highest_NQR_line_MHz": 9.62}, "Sr13": {"Vzz_1e21_V_per_m2": 7.95, "asymmetry": 0.28, "isotope": "87Sr", "quadrupole_coupling_size_MHz": 58.6, "highest_NQR_line_MHz": 9.71}, "Sr14": {"Vzz_1e21_V_per_m2": -2.16, "asymmetry": 0.98, "isotope": "87Sr", "quadrupole_coupling_size_MHz": 15.9, "highest_NQR_line_MHz": 2.44}, "Sr15": {"Vzz_1e21_V_per_m2": -2.65, "asymmetry": 0.5, "isotope": "87Sr", "quadrupole_coupling_size_MHz": 19.5, "highest_NQR_line_MHz": 3.19}, "Sr16": {"Vzz_1e21_V_per_m2": -6.07, "asymmetry": 0.49, "isotope": "87Sr", "quadrupole_coupling_size_MHz": 44.8, "highest_NQR_line_MHz": 7.31}, "Sr17": {"Vzz_1e21_V_per_m2": 10.5, "asymmetry": 0.85, "isotope": "87Sr", "quadrupole_coupling_size_MHz": 77.1, "highest_NQR_line_MHz": 12.1}, "Sr18": {"Vzz_1e21_V_per_m2": -2.48, "asymmetry": 0.95, "isotope": "87Sr", "quadrupole_coupling_size_MHz": 18.3, "highest_NQR_line_MHz": 2.82}, "Sr19": {"Vzz_1e21_V_per_m2": -6.0, "asymmetry": 0.53, "isotope": "87Sr", "quadrupole_coupling_size_MHz": 44.3, "highest_NQR_line_MHz": 7.2}, "Sr20": {"Vzz_1e21_V_per_m2": 10.5, "asymmetry": 0.86, "isotope": "87Sr", "quadrupole_coupling_size_MHz": 77.1, "highest_NQR_line_MHz": 12.1}, "Sr21": {"Vzz_1e21_V_per_m2": 8.2, "asymmetry": 0.53, "isotope": "87Sr", "quadrupole_coupling_size_MHz": 60.5, "highest_NQR_line_MHz": 9.84}, "Sr22": {"Vzz_1e21_V_per_m2": -4.52, "asymmetry": 0.8, "isotope": "87Sr", "quadrupole_coupling_size_MHz": 33.4, "highest_NQR_line_MHz": 5.26}, "Nb1": {"Vzz_1e21_V_per_m2": -11.0, "asymmetry": 0.8, "Vzz_axis": "towards a neighbouring O", "isotope": "93Nb", "quadrupole_coupling_size_MHz": 85.5, "highest_NQR_line_MHz": 13.5}, "Nb2": {"Vzz_1e21_V_per_m2": 0.96, "asymmetry": 0.89, "Vzz_axis": "at 32° to its shortest bond (to O)", "isotope": "93Nb", "quadrupole_coupling_size_MHz": 7.44, "highest_NQR_line_MHz": 1.16}, "Nb3": {"Vzz_1e21_V_per_m2": -11.0, "asymmetry": 0.82, "Vzz_axis": "towards a neighbouring O", "isotope": "93Nb", "quadrupole_coupling_size_MHz": 84.8, "highest_NQR_line_MHz": 13.3}, "Nb4": {"Vzz_1e21_V_per_m2": 0.99, "asymmetry": 0.89, "Vzz_axis": "at 62° to its shortest bond (to O)", "isotope": "93Nb", "quadrupole_coupling_size_MHz": 7.66, "highest_NQR_line_MHz": 1.19}, "Nb5": {"Vzz_1e21_V_per_m2": -18.5, "asymmetry": 0.42, "Vzz_axis": "at 85° to its shortest bond (to O)", "isotope": "93Nb", "quadrupole_coupling_size_MHz": 143, "highest_NQR_line_MHz": 23.5}, "Nb6": {"Vzz_1e21_V_per_m2": -18.7, "asymmetry": 0.42, "Vzz_axis": "at 85° to its shortest bond (to O)", "isotope": "93Nb", "quadrupole_coupling_size_MHz": 145, "highest_NQR_line_MHz": 23.8}, "Nb7": {"Vzz_1e21_V_per_m2": -8.72, "asymmetry": 0.42, "Vzz_axis": "towards a neighbouring O", "isotope": "93Nb", "quadrupole_coupling_size_MHz": 67.5, "highest_NQR_line_MHz": 11.1}, "Nb8": {"Vzz_1e21_V_per_m2": -17.0, "asymmetry": 0.41, "Vzz_axis": "at 87° to its shortest bond (to O)", "isotope": "93Nb", "quadrupole_coupling_size_MHz": 131, "highest_NQR_line_MHz": 21.6}, "Nb9": {"Vzz_1e21_V_per_m2": -16.9, "asymmetry": 0.41, "Vzz_axis": "at 88° to its shortest bond (to O)", "isotope": "93Nb", "quadrupole_coupling_size_MHz": 131, "highest_NQR_line_MHz": 21.5}, "Nb10": {"Vzz_1e21_V_per_m2": 1.18, "asymmetry": 0.72, "Vzz_axis": "at 72° to its shortest bond (to O)", "isotope": "93Nb", "quadrupole_coupling_size_MHz": 9.11, "highest_NQR_line_MHz": 1.45}, "O1": {"Vzz_1e21_V_per_m2": 1.04, "asymmetry": 0.99, "isotope": "17O", "quadrupole_coupling_size_MHz": 0.644, "highest_NQR_line_MHz": 0.171}, "O2": {"Vzz_1e21_V_per_m2": 2.03, "asymmetry": 0.82, "isotope": "17O", "quadrupole_coupling_size_MHz": 1.25, "highest_NQR_line_MHz": 0.342}, "O3": {"Vzz_1e21_V_per_m2": 1.05, "asymmetry": 0.26, "isotope": "17O", "quadrupole_coupling_size_MHz": 0.65, "highest_NQR_line_MHz": 0.192}, "O4": {"Vzz_1e21_V_per_m2": 1.74, "asymmetry": 0.2, "isotope": "17O", "quadrupole_coupling_size_MHz": 1.08, "highest_NQR_line_MHz": 0.321}, "O5": {"Vzz_1e21_V_per_m2": 0.53, "asymmetry": 0.81, "isotope": "17O", "quadrupole_coupling_size_MHz": 0.326, "highest_NQR_line_MHz": 0.089}, "O6": {"Vzz_1e21_V_per_m2": -2.33, "asymmetry": 0.7, "isotope": "17O", "quadrupole_coupling_size_MHz": 1.44, "highest_NQR_line_MHz": 0.401}, "O7": {"Vzz_1e21_V_per_m2": -1.84, "asymmetry": 0.33, "isotope": "17O", "quadrupole_coupling_size_MHz": 1.14, "highest_NQR_line_MHz": 0.334}, "O8": {"Vzz_1e21_V_per_m2": 2.01, "asymmetry": 0.85, "isotope": "17O", "quadrupole_coupling_size_MHz": 1.25, "highest_NQR_line_MHz": 0.338}, "O9": {"Vzz_1e21_V_per_m2": 1.73, "asymmetry": 0.35, "isotope": "17O", "quadrupole_coupling_size_MHz": 1.07, "highest_NQR_line_MHz": 0.314}, "O10": {"Vzz_1e21_V_per_m2": -1.12, "asymmetry": 0.94, "isotope": "17O", "quadrupole_coupling_size_MHz": 0.695, "highest_NQR_line_MHz": 0.186}, "O11": {"Vzz_1e21_V_per_m2": 1.02, "asymmetry": 0.6, "isotope": "17O", "quadrupole_coupling_size_MHz": 0.63, "highest_NQR_line_MHz": 0.178}, "O12": {"Vzz_1e21_V_per_m2": -2.52, "asymmetry": 0.87, "isotope": "17O", "quadrupole_coupling_size_MHz": 1.56, "highest_NQR_line_MHz": 0.421}, "O13": {"Vzz_1e21_V_per_m2": 0.67, "asymmetry": 0.53, "isotope": "17O", "quadrupole_coupling_size_MHz": 0.414, "highest_NQR_line_MHz": 0.118}, "O14": {"Vzz_1e21_V_per_m2": 1.3, "asymmetry": 0.95, "isotope": "17O", "quadrupole_coupling_size_MHz": 0.805, "highest_NQR_line_MHz": 0.215}, "O15": {"Vzz_1e21_V_per_m2": 0.88, "asymmetry": 0.67, "isotope": "17O", "quadrupole_coupling_size_MHz": 0.546, "highest_NQR_line_MHz": 0.153}, "O16": {"Vzz_1e21_V_per_m2": -1.42, "asymmetry": 0.98, "isotope": "17O", "quadrupole_coupling_size_MHz": 0.882, "highest_NQR_line_MHz": 0.234}, "O17": {"Vzz_1e21_V_per_m2": -2.5, "asymmetry": 0.87, "isotope": "17O", "quadrupole_coupling_size_MHz": 1.55, "highest_NQR_line_MHz": 0.418}, "O18": {"Vzz_1e21_V_per_m2": -4.2, "asymmetry": 0.13, "isotope": "17O", "quadrupole_coupling_size_MHz": 2.6, "highest_NQR_line_MHz": 0.777}, "O19": {"Vzz_1e21_V_per_m2": -1.0, "asymmetry": 0.51, "isotope": "17O", "quadrupole_coupling_size_MHz": 0.616, "highest_NQR_line_MHz": 0.177}, "O20": {"Vzz_1e21_V_per_m2": -1.55, "asymmetry": 0.96, "isotope": "17O", "quadrupole_coupling_size_MHz": 0.961, "highest_NQR_line_MHz": 0.256}, "O21": {"Vzz_1e21_V_per_m2": 0.78, "asymmetry": 0.73, "isotope": "17O", "quadrupole_coupling_size_MHz": 0.481, "highest_NQR_line_MHz": 0.133}, "O22": {"Vzz_1e21_V_per_m2": -4.28, "asymmetry": 0.12, "isotope": "17O", "quadrupole_coupling_size_MHz": 2.65, "highest_NQR_line_MHz": 0.793}, "O23": {"Vzz_1e21_V_per_m2": -1.02, "asymmetry": 0.59, "isotope": "17O", "quadrupole_coupling_size_MHz": 0.631, "highest_NQR_line_MHz": 0.179}, "O24": {"Vzz_1e21_V_per_m2": -2.57, "asymmetry": 0.71, "isotope": "17O", "quadrupole_coupling_size_MHz": 1.59, "highest_NQR_line_MHz": 0.441}, "O25": {"Vzz_1e21_V_per_m2": -0.86, "asymmetry": 0.22, "isotope": "17O", "quadrupole_coupling_size_MHz": 0.533, "highest_NQR_line_MHz": 0.158}, "O26": {"Vzz_1e21_V_per_m2": 0.93, "asymmetry": 0.27, "isotope": "17O", "quadrupole_coupling_size_MHz": 0.577, "highest_NQR_line_MHz": 0.171}, "O27": {"Vzz_1e21_V_per_m2": -1.59, "asymmetry": 0.93, "isotope": "17O", "quadrupole_coupling_size_MHz": 0.986, "highest_NQR_line_MHz": 0.264}, "O28": {"Vzz_1e21_V_per_m2": -1.14, "asymmetry": 0.5, "isotope": "17O", "quadrupole_coupling_size_MHz": 0.709, "highest_NQR_line_MHz": 0.203}, "O29": {"Vzz_1e21_V_per_m2": -2.56, "asymmetry": 0.65, "isotope": "17O", "quadrupole_coupling_size_MHz": 1.59, "highest_NQR_line_MHz": 0.445}, "O30": {"Vzz_1e21_V_per_m2": -3.74, "asymmetry": 0.34, "isotope": "17O", "quadrupole_coupling_size_MHz": 2.31, "highest_NQR_line_MHz": 0.679}, "O31": {"Vzz_1e21_V_per_m2": 1.11, "asymmetry": 0.6, "isotope": "17O", "quadrupole_coupling_size_MHz": 0.69, "highest_NQR_line_MHz": 0.195}, "O32": {"Vzz_1e21_V_per_m2": 0.94, "asymmetry": 0.3, "isotope": "17O", "quadrupole_coupling_size_MHz": 0.58, "highest_NQR_line_MHz": 0.171}, "O33": {"Vzz_1e21_V_per_m2": 2.24, "asymmetry": 0.62, "isotope": "17O", "quadrupole_coupling_size_MHz": 1.39, "highest_NQR_line_MHz": 0.391}, "O34": {"Vzz_1e21_V_per_m2": 0.9, "asymmetry": 0.97, "isotope": "17O", "quadrupole_coupling_size_MHz": 0.558, "highest_NQR_line_MHz": 0.148}, "O35": {"Vzz_1e21_V_per_m2": 1.24, "asymmetry": 0.39, "isotope": "17O", "quadrupole_coupling_size_MHz": 0.766, "highest_NQR_line_MHz": 0.224}, "O36": {"Vzz_1e21_V_per_m2": -1.32, "asymmetry": 0.97, "isotope": "17O", "quadrupole_coupling_size_MHz": 0.82, "highest_NQR_line_MHz": 0.218}, "O37": {"Vzz_1e21_V_per_m2": 1.12, "asymmetry": 0.55, "isotope": "17O", "quadrupole_coupling_size_MHz": 0.694, "highest_NQR_line_MHz": 0.198}, "O38": {"Vzz_1e21_V_per_m2": 1.72, "asymmetry": 0.74, "isotope": "17O", "quadrupole_coupling_size_MHz": 1.06, "highest_NQR_line_MHz": 0.294}, "O39": {"Vzz_1e21_V_per_m2": 2.26, "asymmetry": 0.61, "isotope": "17O", "quadrupole_coupling_size_MHz": 1.4, "highest_NQR_line_MHz": 0.395}, "O40": {"Vzz_1e21_V_per_m2": 1.21, "asymmetry": 0.62, "isotope": "17O", "quadrupole_coupling_size_MHz": 0.749, "highest_NQR_line_MHz": 0.211}, "O41": {"Vzz_1e21_V_per_m2": 1.25, "asymmetry": 0.38, "isotope": "17O", "quadrupole_coupling_size_MHz": 0.776, "highest_NQR_line_MHz": 0.227}, "O42": {"Vzz_1e21_V_per_m2": 1.43, "asymmetry": 0.95, "isotope": "17O", "quadrupole_coupling_size_MHz": 0.888, "highest_NQR_line_MHz": 0.237}, "O43": {"Vzz_1e21_V_per_m2": -0.66, "asymmetry": 0.73, "isotope": "17O", "quadrupole_coupling_size_MHz": 0.407, "highest_NQR_line_MHz": 0.113}, "O44": {"Vzz_1e21_V_per_m2": 1.49, "asymmetry": 0.3, "isotope": "17O", "quadrupole_coupling_size_MHz": 0.921, "highest_NQR_line_MHz": 0.271}, "O45": {"Vzz_1e21_V_per_m2": -2.33, "asymmetry": 0.72, "isotope": "17O", "quadrupole_coupling_size_MHz": 1.44, "highest_NQR_line_MHz": 0.399}, "O46": {"Vzz_1e21_V_per_m2": -1.9, "asymmetry": 0.34, "isotope": "17O", "quadrupole_coupling_size_MHz": 1.17, "highest_NQR_line_MHz": 0.345}, "O47": {"Vzz_1e21_V_per_m2": 1.17, "asymmetry": 0.7, "isotope": "17O", "quadrupole_coupling_size_MHz": 0.723, "highest_NQR_line_MHz": 0.201}}}, "structure": {"cell": {"a": 5.987, "b": 5.864, "c": 39.873, "alpha": 87.09, "beta": 91.97, "gamma": 119.08}, "sites": [["Sr", "1a", 0, 0, 0], ["Sr", "1a", -0.0042, 0.0919, 0.8378], ["Sr", "1a", 0.0775, 0.8989, 0.216], ["Sr", "1a", 0.123, 0.8574, 0.38], ["Sr", "1a", 0.2095, 0.7279, 0.761], ["Sr", "1a", 0.2004, 0.7557, 0.596], ["Sr", "1a", 0.3214, 0.7175, 0.9359], ["Sr", "1a", 0.3253, 0.7295, 0.8508], ["Sr", "1a", 0.46, 0.592, 0.1406], ["Sr", "1a", 0.4363, 0.5699, 0.2327], ["Sr", "1a", 0.4396, 0.5707, 0.3169], ["Sr", "1a", 0.5836, 0.4497, 0.5212], ["Sr", "1a", 0.557, 0.4261, 0.6139], ["Sr", "1a", 0.5588, 0.4318, 0.7005], ["Sr", "1a", 0.6489, 0.393, 0.8995], ["Sr", "1a", 0.6516, 0.3357, 0.9889], ["Sr", "1a", 0.7745, 0.2742, 0.0827], ["Sr", "1a", 0.7666, 0.244, 0.2799], ["Sr", "1a", 0.7747, 0.1932, 0.3693], ["Sr", "1a", 0.8986, 0.1312, 0.463], ["Sr", "1a", 0.877, 1.052, 0.7473], ["Sr", "1a", 0.8842, 0.0981, 0.6596], ["Nb", "1a", 0.1145, 0.8986, 0.1159], ["Nb", "1a", 0.1043, 0.9045, 0.2987], ["Nb", "1a", 0.2376, 0.7556, 0.4961], ["Nb", "1a", 0.2183, 0.7608, 0.6789], ["Nb", "1a", 0.3365, 0.7134, 0.034], ["Nb", "1a", 0.4599, 0.571, 0.4144], ["Nb", "1a", 0.5994, 0.3324, 0.7984], ["Nb", "1a", 0.8204, 0.2624, 0.1781], ["Nb", "1a", 0.943, 0.1193, 0.5587], ["Nb", "1a", 0.9878, 0.0526, 0.9188], ["O", "1a", 0.0133, 0.8571, 0.706], ["O", "1a", 0.0748, 0.7083, 0.1575], ["O", "1a", 0.0159, 0.5801, 0.3267], ["O", "1a", 0.1599, 0.3193, 0.1862], ["O", "1a", 0.0595, 0.368, 0.8883], ["O", "1a", 0.1041, 0.4633, 0.4166], ["O", "1a", 0.2481, 1.0781, 0.4935], ["O", "1a", 0.1988, 0.5673, 0.5378], ["O", "1a", 0.2827, 0.1772, 0.5666], ["O", "1a", 0.1595, 0.2079, 0.2677], ["O", "1a", 0.1461, 0.4485, 0.7092], ["O", "1a", 0.3255, 0.8292, 0.0879], ["O", "1a", 0.2044, 0.9692, 0.8886], ["O", "1a", 0.2349, 0.1227, 0.7838], ["O", "1a", 0.2972, 0.2692, 0.9462], ["O", "1a", 0.2726, 1.0542, 0.6464], ["O", "1a", 0.4487, 0.6858, 0.4682], ["O", "1a", 0.3255, 0.8563, 0.9917], ["O", "1a", 0.3224, 0.8303, 0.2671], ["O", "1a", 0.3534, 0.4131, 0.0263], ["O", "1a", 0.4192, 0.124, 0.3257], ["O", "1a", 0.4494, 0.7159, 0.3722], ["O", "1a", 0.4412, 0.6856, 0.6482], ["O", "1a", 0.5996, 0.2198, 0.1412], ["O", "1a", 0.5015, 0.421, 0.8372], ["O", "1a", 0.7318, 0.3896, 0.2137], ["O", "1a", 0.4763, 0.2711, 0.4062], ["O", "1a", 0.53, 0.9843, 0.7068], ["O", "1a", 0.7247, 1.0764, 0.5216], ["O", "1a", 0.5978, 0.9957, 0.7984], ["O", "1a", 0.6831, 0.9056, 0.1898], ["O", "1a", 0.8542, 0.2494, 0.594], ["O", "1a", 0.6775, 1.0052, 0.0364], ["O", "1a", 0.6843, 0.8498, 0.888], ["O", "1a", 0.7982, 0.7021, 0.0992], ["O", "1a", 0.6909, 0.5582, 0.7596], ["O", "1a", 0.8048, 0.7631, 0.5709], ["O", "1a", 0.7789, 0.1355, 0.9476], ["O", "1a", 0.8012, 0.862, 0.4169], ["O", "1a", 0.7904, 0.6911, 0.2709], ["O", "1a", 0.9207, 0.5594, 0.4796], ["O", "1a", 0.9048, 0.991, 0.3288], ["O", "1a", 0.8881, 0.7266, 0.9467], ["O", "1a", 0.9048, 0.5332, 0.6526], ["O", "1a", 0.981, 0.6064, 0.0363], ["O", "1a", 1.1222, 0.2199, 0.1134], ["O", "1a", 0.9676, 0.4753, 0.8102]], "relaxed_in": "r²SCAN", "starting_structure": "a calculated one from the Materials Project"}, "ground_state": {"method": "r²SCAN", "program": "dft", "energy_above_hull_meV_per_atom": 57, "magnetic_order": "none"}, "notes_on_the_results": {"notes": ["By Löwdin's projections, Nb5's d orbitals hold 3.14 electrons, and dxy + dx²−y² − (dxz + dyz)/2 − dz² is −0.05, with z along the axis of Vzz; Nb6's d orbitals hold 3.14 electrons, and dxy + dx²−y² − (dxz + dyz)/2 − dz² is −0.05, with z along the axis of Vzz; Nb8's d orbitals hold 3.15 electrons, and dxy + dx²−y² − (dxz + dyz)/2 − dz² is −0.09, with z along the axis of Vzz. These counts move charge from anions to cations, so they compare only between sites with like neighbours, and to about 0.03 electron. A positive imbalance makes Vzz more positive, but uneven p orbitals, which aren't counted, often outweigh it.", "Where the asymmetry is near 1, Vzz's sign and axis say little.", "The remaining notes are on the crystal's structure and ground state.", "The crystal's relaxation moved far from the starting structure."]}, "run_times": {"this_property": ["r²SCAN single point with electric field gradients (79 atoms, 42 k-points): 2.9 min on 16 vCPUs (AMD EPYC).", "r²SCAN single point (79 atoms, 42 k-points): 4.3 min on 16 vCPUs (AMD EPYC).", "Together these used 1.9 vCPU-hours."]}}